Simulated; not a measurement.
{"formula": "HoMn6Sn6", "space_group": "P6/mmm", "property": "electric field gradients and quadrupole couplings", "method": {"name": "r²SCAN", "program": "our DFT code", "known_error": "In our tests on 74 crystals, none a known magnet or with a U, 83 quadrupole couplings lay typically 10% from the measured ones, but small ones can be far off, and in four salts with nearly degenerate d orbitals Fe's Mössbauer splittings were mostly 1.6 to 3 times too large."}, "notes": ["The gradients are for atoms at rest. Vzz is the tensor's principal value of largest size. A coupling is the size of eQVzz/h, for the isotope's tabulated quadrupole moment Q (Stone, IAEA, INDC(NDS)-0833, 2021). A site's number counts its element's sites in the structure's order.", "Spin–orbit coupling is left out, which can move the gradients at and beside Sn. In our tests it moved some heavy elements' by next to nothing, and Bi's in Bi₂Se₃ by over half.", "In our tests on five metals of lanthanides with 4f in the core, each relaxed in both codes, our DFT code's and VASP's gradients at atoms other than the lanthanide and Pt differed by up to a quarter, and small ones and their asymmetries by more.", "Any hyperfine field from the 4f moments of Ho is left out.", "The remaining notes are on the crystal's structure and ground state.", "Ho is calculated as trivalent, with its 4f electrons held in the core, so their moment and levels are left out. Its PAW file is pslibrary's, regenerated with an added f projector that was set by agreement with VASP.", "The ground state's values with spin–orbit coupling are our DFT code's without it, plus the changes that VASP finds in r²SCAN, since our DFT code can't add it with our PAW files that hold 4f electrons in the core.", "r²SCAN can give a metal moments that are too large, or that the real one lacks, and can choose the wrong order.", "r²SCAN's large moments on Mn made several metals' volumes over 5% too large in our tests."], "caution": "Some of these results are doubtful; see the notes after them.", "structure": {"cell": {"a": 5.64, "c": 9.074}, "sites": [["Ho", "1a", 0, 0, 0], ["Mn", "6i", 0.5, 0, 0.2469], ["Sn", "2c", "1/3", "2/3", 0], ["Sn", "2d", "1/3", "2/3", 0.5], ["Sn", "2e", 0, 0, 0.338]], "relaxed_in": "r²SCAN", "starting_structure": "a calculated one from the Materials Project"}, "values": {"sites": {"Ho": {"Vzz_1e21_V_per_m2": null}, "Mn": {"Vzz_1e21_V_per_m2": -3.87, "asymmetry": 0.55, "isotope": "55Mn", "quadrupole_coupling_size_MHz": 30.9, "highest_NQR_line_MHz": 8.8}, "Sn1": {"Vzz_1e21_V_per_m2": -11.8, "asymmetry": 0.05}, "Sn2": {"Vzz_1e21_V_per_m2": -19.4, "asymmetry": 0.12}, "Sn3": {"Vzz_1e21_V_per_m2": -2.93, "asymmetry": 0.56}}}, "ground_state": {"method": "r²SCAN", "program": "our DFT code", "energy_above_hull_meV_per_atom": 2, "magnetic_order_without_4f_moments": "antiferromagnetic", "kind_of_order_is_decided_in_this_method": false}, "notes_on_the_results": {"notes": ["In 10²¹ V/m², Vzz comes out as +2.13 (asymmetry 0.83) at Ho. That isn't given as a value, since the 4f electrons are frozen as a round shell, which leaves out their own gradient.", "By Löwdin's projections, Mn's d orbitals hold 5.72 electrons, and dxy + dx²−y² − (dxz + dyz)/2 − dz² is −0.13, with z along the axis of Vzz. These counts move charge from anions to cations, so they compare only between sites with like neighbours, and to about 0.03 electron. A positive imbalance makes Vzz more positive, but uneven p orbitals, which aren't counted, often outweigh it.", "At Sn1, Sn2 and Sn3, a coarser mesh of k-points may change the gradient by up to a quarter, or by 0.04 × 10²¹ V/m² where it is small.", "The gradients are those of the magnetic state, whose order, uneven filling of the orbitals or slight distortion can give a site a gradient or an asymmetry that the structure's symmetry forbids. Where it makes a site's atoms differ, the largest is given. Vzz runs from −3.87 to −2.71 at Mn. An NQR line leaves out the hyperfine field of that order, which would split it.", "Where the asymmetry is near 1, Vzz's sign and axis say little.", "The remaining notes are on the crystal's structure and ground state.", "The magnetic order is undecided, since the lowest states are too close to rank with confidence.", "In its magnetic order, a distortion strains the crystal by up to 0.5% and shifts atoms by up to 0.03 Å, which is averaged out in the structure that is given."]}, "run_times": {"this_property": ["Our DFT code, r²SCAN single point with electric field gradients, 2 runs (26 atoms, spin-polarised): 93 s (120 k-points) and 2.5 min (243 k-points) on 16 vCPUs (AMD EPYC).", "Our DFT code, r²SCAN single point (26 atoms, 300 k-points, spin-polarised): 4.4 min on 16 vCPUs (AMD EPYC).", "Together these used 2.2 vCPU-hours."]}}